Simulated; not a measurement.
{"formula": "BaCa2LaPd", "space_group": "P4/mmm", "property": "optical response and colour of a metal", "method": {"name": "r²SCAN", "program": "dft", "known_error": "In our tests on 21 metals, its reflectance near 633 nm missed the measured one by 4 percentage points in the median, but by 19 to 28 in copper, TiN and AuAl₂, and in an earlier test by 38 in VN."}, "notes": ["The spectrum is that of independent particles, without local fields or spin–orbit coupling. The free electrons' damping isn't calculated, but taken as 0.1 eV. The transitions between bands are smeared by 0.1 eV, and their lifetimes, which would smooth peaks and dips, are left out.", "A reflectance is a flat surface's at normal incidence, and the colour is that of its mirror reflection in daylight. They and ε are means over polarisations. The film is free-standing and has that mean ε, and the sunlight is AM1.5G. The sphere is far smaller than the wavelength, and a value for a range is a mean over photon energy. The dip is the lowest clear local minimum from 390 to 750 nm, and its place is only rough.", "r²SCAN misplaces the f levels of La, so the transitions from or to them are unreliable.", "The lowest plasmon is taken as the first energy at which ε₁ rises through zero with an ε₂ under 2, or under 5 if that zero is sharp. The strongest peak of energy loss can lie far higher. Over 8 eV ε₁ often grazes zero, so the plasmon can be many eV wide, and another zero could have counted. Its energy hasn't been tested against measurement."], "structure": {"cell": {"a": 5.934, "c": 5.621}, "sites": [["Ba", "1a", 0, 0, 0], ["Ca", "2e", 0, 0.5, 0.5], ["La", "1c", 0.5, 0.5, 0], ["Pd", "1d", 0.5, 0.5, 0.5]], "relaxed_in": "r²SCAN", "starting_structure": "a calculated one from the Alexandria database"}, "values": {"unscreened_plasma_energy_of_free_electrons_eV": 2.39, "least_unscreened_plasma_energy_over_polarisations_eV": 2.17, "polarisation_of_plasmon_and_onset": "along c", "lowest_plasmon_eV": 9.47, "interband_onset_eV": null, "reflectance_percent": {"450 nm": 48, "550 nm": 57, "633 nm": 55, "650 nm": 54}, "permittivity_at_633_nm": {"ε1": -4.1, "ε2": 13}, "dip_in_reflectance": {"wavelength_nm": 650, "reflectance_percent": 54}, "interband_ε2": {"0.5 eV": 51, "0.75 eV": 35, "1 eV": 26, "1.25 eV": 20, "1.5 eV": 16, "2 eV": 13, "3 eV": 4.7, "5 eV": 3.1}, "plasmonic_quality_−ε1/ε2_at_633_nm": 0.31, "colour_CIELAB": {"L*": 80, "a*": -1, "b*": 6, "C*": 6}, "sunlight_absorbed_by_an_opaque_piece_percent": 43, "daylight_through_a_10_nm_film_percent": 40, "width_of_hyperbolic_range_eV": 0.0, "absorption_of_a_small_sphere_in_water_um2_per_um3": {"400 to 700 nm": 38, "700 to 1350 nm": 7.8}, "mean_interband_ε2_from_800_to_2500_nm": 28}, "ground_state": {"method": "r²SCAN", "program": "dft", "energy_above_hull_meV_per_atom": 38, "magnetic_order": "none"}, "notes_on_the_results": {"notes": ["The free electrons' plasma energy is 2.39 eV (2.2 across c and 2.8 along c). The plasmon is given for light polarised along c, where the crystal conducts best. That polarisation's ε₁ first rises through zero at 0.50 eV, but with an ε₂ of 33 that is too damped to count as a plasmon. The lowest zero that is sharp, or has little loss, is the plasmon at 9.47 eV. By axis, the lowest plasmons are: 4.28 eV across c and none under 8 eV (a zero at 0.50 eV is too damped) along c.", "Up to 8 eV, the mean ε₂ of the transitions between bands has a local peak of 3.4 at 5.2 eV. For light polarised along c, the ε₂ of the transitions between bands is already over 1 at 0.3 eV, the lowest energy that is looked at, so no onset is given. A clear window, in which it stays under 1 just above the plasmon, is looked for only where the plasmon lies under 5 eV.", "Between 0.5 and 5 eV, a small sphere of it in water absorbs with its most prominent peak at 4.04 eV, where its cross-section for each volume is 91 μm² per μm³ and ε is −3.0 + 4.7i for the polarisation that absorbs most. The sphere's plasmon needs ε₁ near −3.5 and a small ε₂.", "From 4.28 eV to 5.88 eV, ε₁ is negative for one polarisation and positive for another, and that is the widest of several such stretches. But to count as hyperbolic it has to be larger in size than ε₂ in both, and no such range is 0.05 eV wide. Within that stretch it comes nearest at 4.56 eV, where ε is 0.69 + 2.6i across c and −1.8 + 3.7i along c."]}, "run_times": {"this_property": ["r²SCAN single point with independent-particle optics (5 atoms, 288 k-points, 116 bands, k·p interpolation between the k-points): 90 s on 4 vCPUs (AMD EPYC)."]}}